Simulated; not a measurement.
{"formula": "GeO2", "space_group": "P4_2/mnm", "property": "a dopant's or impurity's charge states, levels and formation energy", "of": {"defect": "Cl on O's site"}, "series": ["Guests on O's site in GeO2 (P4_2/mnm)", "Cl on O's site in different crystals"], "results": {"r²SCAN": {"method": {"name": "r²SCAN supercell at one k-point, searched from several starting structures in PBEsol, corrected for its size, and set against HSE06's band edges, with the energies of the states that are stable or nearly so from a larger supercell of 234 atoms", "program": "VASP 6.6.1 for the supercells and the alignment of the band edges, and our DFT code for the host's permittivities, gap in HSE06 and competing phases, with our own scripts for the search, the relaxations and the size correction", "known_error": "As it's run here, 16 levels of single donors were 0.12 eV from measured ones on average, or 39% of their mean depth. It gave no value for 4 more, which may be the harder ones. The tests of the method as it's run here weren't blind: the calculation, and our rules for which values count, were refined after results on those cases had been seen, though nothing was fitted to them. With earlier builds and no larger supercell, a blind test missed our pass mark on 20 donors, whose depths were 0.15 eV from measured ones on average (75% of the mean depth). Formation energies were checked only for 8 interstitial 3d metals in Si, and were 0.43 eV (16%) from measured ones on average, and mostly too low.", "formation_energies": "They are VASP's, all lowered by 0.33 eV, which is our DFT code's difference from it on single points at a charge of +1, each with its own elements. That is because VASP's PAW files here are lighter. The codes' difference can change with the guest's valence and bonds, so at another charge most of that shift may not apply."}, "values": {"host_band_gap_in_HSE06_eV": 3.76, "stable_charges": [1, 0], "further_charges_may_be_stable": true, "transition_levels": [{"charges": "+1/0", "rests_on": "a hydrogen-like model with r²SCAN's band mass", "above_valence_band_eV": 3.73, "below_conduction_band_eV": 0.02, "kind": "shallow donor"}], "formation_energy_with_fermi_level_at_valence_band_top_eV": {"+1": 0.96, "0": 4.69}, "formation_energy_with_fermi_level_in_mid_gap_eV": 2.84, "growth_for_these_energies": {"favours_the_defect": "most", "chemical_potentials_from_elements_at_0_K_eV": {"Cl": -1.37, "O": -2.73}, "in_equilibrium_with": ["elemental Ge", "solid GeCl₄ from the Materials Project"]}}, "bader_charges": {"method": "Bader's partition of r²SCAN's density in our DFT code, on VASP's structures and spins, in units of e. They are usually much smaller than formal charges.", "by_the_cell's_charge": {"+1": {"guest": -0.57, "atom_that_it_replaces": -1.3, "nearest_neighbours": [{"element": "Ge", "count": 3, "mean_charge": 2.56, "in_the_perfect_crystal": 2.61}, {"element": "O", "count": 1, "mean_charge": -1.29, "in_the_perfect_crystal": -1.3}]}}}, "second_code": {"method": "Our DFT code repeated the stable states in r²SCAN as single points on VASP's structures and spins, with its own PAW files and its own energies of the elements. It then searched each for a lower electronic state, with the spin free and the atoms held. The structures, the band edges, any change in a larger supercell and any hydrogen-like estimate are taken from the first calculation, so those aren't checked.", "formation_energy_from_the_elements_in_mid_gap": {"VASP_eV": 4.52, "dft_eV": 4.2, "difference_as_percent": -7.2}, "search_by_charge": {"+1": "It found no state more than 0.05 eV lower."}}}, "HSE06": {"method": {"name": "HSE06 supercell at one k-point, with the atoms relaxed from where r²SCAN left them after a search in PBEsol, and corrected for its size, with r²SCAN's changes of energy in a larger supercell of 234 atoms", "program": "Our DFT code, after the semilocal runs in VASP 6.6.1, with our own scripts for the search, the relaxations and the size correction", "known_error": "As it's run here, 19 levels of single donors were 0.10 eV from measured ones on average, or 32% of their mean depth. It gave no value for 1 more, which may be the harder ones. The tests of the method as it's run here weren't blind: the calculation, and our rules for which values count, were refined after results on those cases had been seen, though nothing was fitted to them. With an earlier build of VASP, no larger supercell and the atoms held, a blind test missed our pass mark on 20 donors, whose depths were 0.13 eV from measured ones on average (59% of the mean depth)."}, "values": {"host_band_gap_eV": 3.78, "stable_charges": [1, 0], "further_charges_may_be_stable": true, "transition_levels": [{"charges": "+1/0", "rests_on": "a hydrogen-like model with r²SCAN's band mass", "above_valence_band_eV": 3.75, "below_conduction_band_eV": 0.02, "kind": "shallow donor"}]}}, "DD-RSH-CAM": {"method": {"name": "DD-RSH-CAM supercell at one k-point, with the atoms relaxed from where r²SCAN left them after a search in PBEsol, and corrected for its size, with r²SCAN's changes of energy in a larger supercell of 234 atoms", "program": "Our DFT code, after the semilocal runs in VASP 6.6.1, with our own scripts for the search, the relaxations and the size correction", "known_error": "As it's run here, 20 levels of single donors were 0.15 eV from measured ones on average, or 50% of their mean depth, and mostly too deep. The tests of the method as it's run here weren't blind: the calculation, and our rules for which values count, were refined after results on those cases had been seen, though nothing was fitted to them. With an earlier build of VASP, no larger supercell and the atoms held, a blind test missed our pass mark on 17 donors, whose depths were 0.19 eV from measured ones on average (79% of the mean depth)."}, "values": {"host_band_gap_eV": 5.19, "stable_charges": [1, 0], "further_charges_may_be_stable": true, "transition_levels": [{"charges": "+1/0", "rests_on": "a hydrogen-like model with r²SCAN's band mass", "above_valence_band_eV": 5.17, "below_conduction_band_eV": 0.02, "kind": "shallow donor"}]}}}, "agreement": "The functionals r²SCAN, HSE06 and DD-RSH-CAM agree that this defect can turn positive (a donor level), and that it is stable at a charge of +1 and 0. A level counts here however deep it is, and needn't dope the crystal. Further charges may be stable in each. The one level that can be compared is (+1/0): r²SCAN, HSE06 and DD-RSH-CAM make it shallow by the same hydrogen-like model, and differ by 1% of the gap. These results aren't independent: the hybrids start from r²SCAN's structures and spins, or from each other's, and try no other charge, and r²SCAN takes HSE06's band edges.", "formation_energy_from_the_elements_in_mid_gap": {"about": "The guest comes from its element at 0 K, and any atom that it replaces returns to its own, so no compound limits their chemical potentials. The Fermi level is in the middle of HSE06's gap, and each method has its own lowest charge there. The elements have r²SCAN's structures and magnetic orders in each method, but for weak moments and moves worth under 0.05 eV, and any change that r²SCAN found in a larger supercell is added in each. Unless it's noted otherwise, the r²SCAN and rev-vdW-DF2 values are VASP's, shifted by our DFT code's difference from it on single points in r²SCAN. The HSE06 value comes from the same code and supercells as its levels, with no dispersion forces. The rev-vdW-DF2 value comes from single points in VASP on r²SCAN's structures and spins, at each charge within 0.5 eV of the lowest in r²SCAN. HSE06's and rev-vdW-DF2's formation energies haven't been checked against measurements. The shift of VASP's values is 0.33 eV downwards.", "r²SCAN": {"program": "VASP, shifted towards our DFT code", "charge": 1, "energy_eV": 4.2}, "HSE06": {"program": "our DFT code", "charge": 1, "energy_eV": 4.12, "by_charge_with_fermi_level_at_valence_band_top_eV": {"+1": 2.23}}, "rev-vdW-DF2": {"program": "VASP, shifted towards our DFT code", "charge": 1, "energy_eV": 4.18}, "agreement": {"on_the_sign": "they agree", "spread_eV": 0.08, "spread_as_percent_of_the_mean_size": 2}}, "explaining_quantities": {"about": "These are for the first supercell, and the charges that came out stable, except those whose energy is only an estimate. Each functional relaxes from the last one's structure, and stops once it's predicted to gain under 8 meV more (16 in r²SCAN, after its first step), so distances may be a few hundredths of an Å off its own minimum, or still the last one's. One k-point can split bonds that should be equal, by as much as 6% for a soft centre in a narrow gap, and so a splitting of that size doesn't show a real distortion. A guest's move off its site may be false too. Orbitals are Kohn–Sham ones at the supercell's one k-point, which misses the band edges, and count from that functional's own valence-band top with no correction for the cell's charge, so they aren't transition levels. The nearest atoms needn't all be bonded.", "host_band_edges_on_r²SCAN's_structure_with_the_mean_potentials_aligned": {"r²SCAN": {"valence_band_top_eV": 0.0, "conduction_band_bottom_eV": 2.48}, "HSE06": {"valence_band_top_eV": -0.94, "conduction_band_bottom_eV": 2.82}}, "host_static_permittivity_in_r²SCAN_principal_values": [10.5, 14.3, 14.3], "r²SCAN": {"moments_and_shares": "within VASP's atomic spheres", "nearest_atoms_of_the_replaced_atom_Å": {"Ge": [1.88, 1.88, 1.9]}, "by_charge": {"+1": {"no_atom_moved_in_this_functional": true, "nearest_atoms_Å": {"Ge": [2.17, 2.17, 2.17], "O": [2.56, 2.66, 2.67, 2.68, 2.69]}, "guest_off_its_site_Å": 0.09, "largest_move_of_a_host_atom_Å": 0.36, "the_cell's_moment_μB": 0, "highest_filled_orbital": {"eV": -0.18, "percent_on_the_guest": 1}, "lowest_empty_orbital": {"eV": 3.47, "percent_on_the_guest": 1}}}}, "HSE06": {"moments_and_shares": "Hirshfeld's and Voronoi's, in our DFT code", "nearest_atoms_of_the_replaced_atom_Å": {"Ge": [1.88, 1.88, 1.91]}, "by_charge": {"+1": {"nearest_atoms_Å": {"Ge": [2.18, 2.18, 2.18], "O": [2.55, 2.67, 2.67, 2.69, 2.69]}, "guest_off_its_site_Å": 0.09, "largest_move_of_a_host_atom_Å": 0.36, "the_cell's_moment_μB": 0, "highest_filled_orbital": {"eV": -0.18, "percent_on_the_guest": 2}, "lowest_empty_orbital": {"eV": 4.83, "percent_on_the_guest": 2}}}}, "DD-RSH-CAM": {"moments_and_shares": "Hirshfeld's and Voronoi's, in our DFT code", "nearest_atoms_of_the_replaced_atom_Å": {"Ge": [1.87, 1.87, 1.92]}, "by_charge": {"+1": {"nearest_atoms_Å": {"Ge": [2.18, 2.18, 2.19], "O": [2.55, 2.68, 2.68, 2.69, 2.69]}, "guest_off_its_site_Å": 0.09, "largest_move_of_a_host_atom_Å": 0.36, "the_cell's_moment_μB": 0, "highest_filled_orbital": {"eV": -0.18, "percent_on_the_guest": 3}, "lowest_empty_orbital": {"eV": 6.36, "percent_on_the_guest": 2}}}}}, "structure": {"host": {"relaxed_in": "r²SCAN", "relaxed_by": "our DFT code", "cell": {"a": 4.412, "c": 2.87}, "sites": [["Ge", "2a", 0, 0, 0], ["O", "4f", 0.3061, 0.3061, 0]], "starting_structure": "a measured one from the Crystallography Open Database"}, "defect_in_r²SCAN": {"supercell_vectors_Å": [[0.0, 8.823, -5.74], [8.823, 0.0, -5.74], [-8.823, 0.0, -5.74]], "the_16_nearest_atoms_from_the_guest_by_charge_Å": {"+1": [["Ge", -1.56, -1.51, 0.0], ["Ge", 1.05, 1.09, 1.56], ["Ge", 1.05, 1.09, -1.57], ["O", 1.79, 1.83, 0.0], ["O", -0.52, -2.19, -1.43], ["O", -0.52, -2.19, 1.43], ["O", -2.22, -0.48, 1.43], ["O", -2.22, -0.48, -1.43], ["O", 2.29, -0.35, 1.45], ["O", 2.29, -0.35, -1.45], ["O", -0.39, 2.32, -1.45], ["O", -0.39, 2.32, 1.45], ["O", 0.07, 0.11, -2.86], ["O", 0.07, 0.11, 2.86], ["O", 1.72, -2.55, 0.0], ["O", -2.59, 1.76, 0.0]]}}}, "notes": {"on all the methods": ["Charges from +1 to −1 were calculated, in a supercell of 96 atoms whose images lie 10.5 Å apart. There, at one mean-value k-point, away from Γ, VASP relaxed 14 defect structures with PBEsol, and then, with r²SCAN, the best at each charge that the defect held. A relaxation stops, often at its first step in the second functional, once it is predicted to gain under 4 meV more in the first or 8 meV in the second (16 after its first step), and that gain is counted. One that runs out of steps may have up to 50 meV left. The size correction (after Kumagai and Oba) uses a static permittivity of 10.5 to 14.3 by axis. Of the structures in PBEsol, 4 began from random distortions, at a charge of +1. Where PBEsol left other forms near the best there, the lowest few were relaxed in r²SCAN too. That stage found no clearly lower state that is counted.", "At a charge of −1 the extra electrons spread widely from each of the search's usual starting structures that settled in PBEsol, whose conduction band lies too low. So four distorted starting structures were relaxed again at a k-point where that band lies 0.81 eV higher. None gave a settled structure with those electrons localised in the gap. A DX centre isn't ruled out.", "Only the nearest neighbours are listed, so longer bonds may be left out.", "Every value leaves out spin–orbit coupling, which in r²SCAN hardly changes the host's gap.", "The host was relaxed with its symmetry kept. On a coarser k-mesh that both codes took, VASP's gap with the supercell's PAW files differs from our DFT code's in HSE06 by −0.042 eV (−1.1%), and in DD-RSH-CAM by −0.134 eV (−2.6%). The conduction-band bottom is set by our DFT code's gap, so depths below it from VASP's cells would change by as much against VASP's own.", "DD-RSH-CAM's share of exact exchange comes from the electronic permittivity in r²SCAN, and wasn't made self-consistent. Fitted to the screening in the random-phase approximation on r²SCAN's bands, its inverse range is 1.53 Å⁻¹.", "The search can still miss a lower structure. In 91 settled defects of a random sample, twelve further random starting structures at each charge that they held lowered the least energy at some Fermi level by over 0.1 eV in 11, in r²SCAN's first supercell. The median of those falls was 0.4 eV (17% of the gap), and the largest 1.9 eV. Counting unstable charges too, 27 of 424 states fell by over 0.1 eV. This record's values include no such further random structures.", "To scale any error here, 0.1 eV is 2.7% of this crystal's gap in HSE06. The tests and other runs of ours that the methods' notes cite mostly used earlier builds of the programs."], "on r²SCAN": ["Aligned by the mean electrostatic potential, HSE06's valence-band top lies 0.94 eV below r²SCAN's, and its conduction-band bottom 0.34 eV above r²SCAN's, whose gap is 2.48 eV with the supercell's settings. Unless it is said below, a deep level stays put while those edges move, so its depth changes by that edge's shift.", "With r²SCAN, VASP also relaxed the states that are stable or nearly so in a larger supercell, of 234 atoms whose images lie 13.5 Å apart, and corrected them likewise. That changed their energies by −0.08 eV at +1. The results include those changes, while the structures are the first cell's. Any other charge takes the change of the nearest one that was repeated. Counting from the valence-band top, the first cell alone gave (+1/0) shallow, about 0.022 eV from the conduction-band bottom by a hydrogen-like model.", "The level (+1/0) is shallow: no deeper state of its electron was found by a search that began in PBEsol, and a hydrogen-like model with a calculated band mass of 0.27 free-electron masses binds it by roughly 0.022 eV.", "At a charge of +1, it has 3 Ge at 2.17 Å and 1 O at 2.56 Å, where O had 3 Ge at 1.88 to 1.91 Å and 1 O at 2.42 Å.", "Cl₂ and O₂ are taken as no richer than at 1000 K and 1 bar, and all else is at 0 K.", "The supercell's shape and volume were held, and the strain around this Cl reaches its images, so the formation energies may be too high or too low.", "HSE06 often makes so wide a gap too narrow, by a few tenths of an eV or, in the widest, by over 2 eV, so levels may lie further from one edge or both than is given, and one just inside the true gap may be missed. The edges' error also passes into the formation energies of charged states, and of those with a shallow or localised carrier.", "The chemical potentials rest on energies at 0 K in r²SCAN, by our DFT code, of the elements, the host and any competing phases, each relaxed within its symmetry and searched for lower magnetic states in small cells. Those phases were picked from lists of known and predicted crystals by earlier calculations and learned potentials' estimates, so one may have been missed. Unmeasured cells that seem to be only the host with a little of the guest weren't counted.", "The potentials depend on a compound that is made of molecules, and is counted as a solid at 0 K. If it's a gas in a real growth, the defect's cost could differ by an eV or more."], "on HSE06": ["Our DFT code then relaxed the perfect cell and two of the defect's structures in HSE06, on the same lattice. The perfect cell's atoms moved by up to 0.01 Å, which gained 0.04 eV, and the defect's structures were given the same moves beforehand. The valence-band top and the gap of 3.78 eV are HSE06's by our DFT code for the crystal's own cell, whose atoms were relaxed likewise, but on a k-mesh and with its symmetry kept. That widened the gap by 0.02 eV.", "At each structure's end our DFT code searched for a lower electronic state, with the net spin free. The atoms were held in that search, so it can miss a state that is lower only once they have moved. For the states that count it found none more than 0.03 eV lower.", "With r²SCAN, VASP also relaxed the states that are stable or nearly so in a larger supercell, of 234 atoms whose images lie 13.5 Å apart, and corrected them likewise. That changed their energies by −0.08 eV at +1. HSE06 wasn't run in that cell, and its energies at those charges are given the same changes. Any other charge takes the change of the nearest one that was repeated.", "As the Fermi level rises through the gap, the defect's charge goes from +1 to 0. (+1/0) is shallow: no deeper state of its electron was found, and a hydrogen-like model with a calculated band mass of 0.27 free-electron masses binds it by roughly 0.022 eV. No negative state was found to be stable in the gap.", "Counting from the valence-band top, the study from r²SCAN's energies, in HSE06's gap of 3.76 eV on r²SCAN's structure, has (+1/0) shallow, about 0.022 eV from the conduction-band bottom by a hydrogen-like model.", "At a charge of +1, it has 3 Ge at 2.18 Å and 1 O at 2.55 Å, where O had 3 Ge at 1.87 to 1.92 Å and 1 O at 2.40 Å.", "In HSE06 some of the charge is in a band at a charge of 0, so that state is left out.", "The defect's own relaxation in HSE06 gained 0.03 eV at +1.", "These further numbers aren't settled. A state at a charge of 0 isn't counted, since some of the charge is in a band. If it is counted, then by HSE06's own states, at +1 and 0, (+1/0) lies 0.80 eV inside the conduction band. The energy of so spread an electron depends on the cell. At its one k-point, the perfect crystal's lowest empty level lies 1.06 eV above the conduction-band bottom, and the electron gains up to 0.15 eV by exchange with itself.", "A shallow level's depth isn't the hybrid's own, since the model takes the mass and permittivity that the study in r²SCAN used. HSE06 often makes so wide a gap too narrow, by a few tenths of an eV or, in the widest, by over 2 eV, so levels may lie further from one edge or both than is given, and one just inside the true gap may be missed."], "on DD-RSH-CAM": ["Our DFT code then relaxed the perfect cell and two of the defect's structures in DD-RSH-CAM, on the same lattice. The perfect cell's atoms moved by up to 0.01 Å, which gained 0.12 eV, and the defect's structures were given the same moves beforehand. The valence-band top and the gap of 5.19 eV are DD-RSH-CAM's by our DFT code for the crystal's own cell, whose atoms were relaxed likewise, but on a k-mesh and with its symmetry kept. That widened the gap by 0.04 eV. DD-RSH-CAM's share of exact exchange falls from 100% at short range to 25% at long range, which is the inverse of the crystal's electronic permittivity, and is half way between at 0.3 Å.", "At each structure's end our DFT code searched for a lower electronic state, with the net spin free. The atoms were held in that search, so it can miss a state that is lower only once they have moved. For the states that count it found none more than 0.03 eV lower.", "With r²SCAN, VASP also relaxed the states that are stable or nearly so in a larger supercell, of 234 atoms whose images lie 13.5 Å apart, and corrected them likewise. That changed their energies by −0.08 eV at +1. DD-RSH-CAM wasn't run in that cell, and its energies at those charges are given the same changes. Any other charge takes the change of the nearest one that was repeated.", "As the Fermi level rises through the gap, the defect's charge goes from +1 to 0. (+1/0) is shallow: no deeper state of its electron was found, and a hydrogen-like model with a calculated band mass of 0.27 free-electron masses binds it by roughly 0.022 eV. No negative state was found to be stable in the gap.", "Counting from the valence-band top, the study from r²SCAN's energies, in HSE06's gap of 3.8 eV, has (+1/0) shallow, about 0.022 eV from the conduction-band bottom by a hydrogen-like model.", "At a charge of +1, it has 3 Ge at 2.18 Å and 1 O at 2.55 Å, where O had 3 Ge at 1.87 to 1.92 Å and 1 O at 2.40 Å.", "In DD-RSH-CAM some of the charge is in a band at a charge of 0, so that state is left out.", "The defect's own relaxation in DD-RSH-CAM gained 0.05 eV at +1.", "These further numbers aren't settled. A state at a charge of 0 isn't counted, since some of the charge is in a band. If it is counted, then by DD-RSH-CAM's own states, at +1 and 0, (+1/0) lies 0.58 eV inside the conduction band. The energy of so spread an electron depends on the cell. At its one k-point, the perfect crystal's lowest empty level lies 1.17 eV above the conduction-band bottom, and the electron gains up to 0.46 eV by exchange with itself.", "A shallow level's depth isn't the hybrid's own, since the model takes the mass and permittivity that the study in r²SCAN used. In our tests on oxides of Zn, Cd or main-group metals, DD-RSH-CAM's gap was usually wider than the measured one, in nine of them by 0.7 eV on average. So this gap may be too wide, and levels may lie nearer one edge or both than is given."]}, "run_times": ["HSE06 single point, with a search for lower states, in our DFT code (96 atoms): 311 s on 8 vCPUs (AMD EPYC).", "HSE06 relaxation, with a search for lower states, in our DFT code, 3 runs (96 atoms): 208 to 1,364 s each on 8 vCPUs (AMD EPYC, Intel Xeon).", "HSE06 band edges of the host in our DFT code (6 atoms): 5 s on 16 vCPUs (AMD EPYC).", "HSE06 relaxation of the host's own cell in our DFT code (6 atoms): 18 s on 8 vCPUs (AMD EPYC).", "HSE06 band edges of the host in our DFT code (6 atoms): 11 s on 8 vCPUs (AMD EPYC).", "DD-RSH-CAM single point, with a search for lower states, in our DFT code (96 atoms): 430 s on 8 vCPUs (AMD EPYC).", "DD-RSH-CAM relaxation, with a search for lower states, in our DFT code, 3 runs (96 atoms): 293 to 1,240 s each on 8 vCPUs (AMD EPYC).", "DD-RSH-CAM band edges of the host in our DFT code (6 atoms): 8 s on 16 vCPUs (AMD EPYC).", "DD-RSH-CAM relaxation of the host's own cell in our DFT code (6 atoms): 23 s on 8 vCPUs (AMD EPYC).", "DD-RSH-CAM band edges of the host in our DFT code (6 atoms): 26 s on 8 vCPUs (AMD EPYC).", "HSE06 single point of a reference in our DFT code, 2 runs (2 atoms): 6 to 10 s each on 8 vCPUs (AMD EPYC).", "r²SCAN single point, with a search for lower states, in our DFT code, 2 runs (96 atoms): 49 to 153 s each on 8 vCPUs (AMD EPYC, Intel Xeon).", "r²SCAN single point of a reference in our DFT code, 2 runs (2 atoms): 4 to 9 s each on 8 vCPUs (AMD EPYC)."]}